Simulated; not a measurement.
{"formula": "K3Zn2SnF9", "space_group": "P-3m1", "property": "effective masses", "method": {"name": "r²SCAN without spin–orbit coupling or phonons, as the bare bands' conductivity masses, averaged over each edge's carriers at 300 K", "program": "The DFT code and BoltzTraP2 26.3.1", "known_error": "In our tests against HSE06 with spin–orbit coupling, r²SCAN's mean masses were 8% off for the electrons of 12 semiconductors and 13% off for the holes of nine, which were mostly too light."}, "notes": ["A carrier's mass is the harmonic mean over directions.", "The distance to the next band is the least at one k-point, among the states within 0.1 eV of the edge.", "Spin–orbit coupling on its heavy atoms can change the masses markedly.", "The remaining notes are on the crystal's structure and ground state.", "The gap of a halide in r²SCAN is typically 25 to 35% too narrow, by our tests."], "caution": "Some of these results are doubtful; see the notes after them.", "structure": {"cell": {"a": 5.868, "c": 7.725}, "sites": [["K", "1a", 0, 0, 0], ["K", "2d", "1/3", "2/3", 0.2856], ["Zn", "2d", "1/3", "2/3", 0.8482], ["Sn", "1b", 0, 0, 0.5], ["F", "3e", 0.5, 0, 0], ["F", "6i", 0.1716, 0.8284, 0.7005]], "relaxed_in": "r²SCAN", "starting_structure": "a calculated one from the Alexandria database"}, "values": {"electron_mass_mₑ": 0.81, "electron_masses_by_direction_mₑ": {"in the ab plane": 0.8, "along c": 0.83}, "electron_density_of_states_mass_mₑ": 0.97, "effective_density_of_conduction_states_at_300_K_per_cm3": 2.4e+19, "conduction_bottom_at": "A", "distance_to_the_next_conduction_band_eV": 0.8, "hole_mass_mₑ": 1.8, "hole_masses_by_direction_mₑ": {"in the ab plane": 1.7, "along c": 2.0}, "hole_density_of_states_mass_mₑ": 2.7, "effective_density_of_valence_states_at_300_K_per_cm3": 1.1e+20, "valence_top_at": "H", "distance_to_the_next_valence_band_eV": 2.22}, "ground_state": {"method": "r²SCAN", "program": "dft", "energy_above_hull_meV_per_atom": 78, "magnetic_order": "none"}, "notes_on_the_results": {"notes": ["HSE06 puts the conduction bottom at M, so the electrons' masses may differ from these."]}, "run_times": {"this_property": ["r²SCAN single point with band energies (15 atoms, 48 k-points, bands at 38 k-points): 17 s on 4 vCPUs (Intel Xeon).", "r²SCAN single point with band energies, 4 runs (15 atoms, 48 k-points): from 14 s (bands at 225 k-points) to 38 s (bands at 320 k-points) on 16 vCPUs (Intel Xeon), summing to 87 s.", "BoltzTraP2, band interpolation and Boltzmann transport (15 atoms, 3 bands, 470 irreducible k-points): 3 s on 4 vCPUs (AMD EPYC).", "Together these used 25 vCPU-minutes."]}}